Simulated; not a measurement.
{"formula": "La2Cu2O2TeS", "space_group": "P4mm", "property": "Pockels effect", "method": {"name": "r²SCAN perturbation theory for χ⁽²⁾, the Raman tensors, the Born charges and the vibrations at Γ, in a clamped cell at 0 K and at low optical frequency", "program": "The DFT code, with our own scripts for combining those by Veithen, Gonze and Ghosez's formula", "known_error": "In our tests on ten bulk crystals with gaps over 1.5 eV in r²SCAN, a main entry was typically 16% from the measured one and 0.6 to 1.3 times it, but three or four times off against films of AlN and GaN, and other entries were rougher."}, "notes": ["r is in Voigt's notation, with x, y and z along a, b and c. Symmetry gives the entries that aren't listed, and all change sign in the inverted crystal.", "Each largest value is over all polarisations of the light and directions of the field. The field's sense, which isn't given, is the one that makes r positive, and its parts' signs follow that.", "A field E changes the refractive index n by −n³rE/2.", "Copper's filled 3d levels lie too high in r²SCAN, which often makes the gap far too narrow, so the electrons' response may be several times too large.", "The values leave out spin–orbit coupling.", "The remaining notes are on the crystal's structure and ground state.", "r²SCAN puts Cu's and Ag's filled d levels too high, so such a compound's gap is typically 0.6 to 1.1 eV too narrow, and can close.", "With spin–orbit coupling a gap in r²SCAN is usually too narrow, so it needn't be nearer the real one than the gap without."], "structure": {"cell": {"a": 4.075, "c": 9.011}, "sites": [["La", "1a", 0, 0, 0], ["La", "1b", 0.5, 0.5, 0.2725], ["Cu", "2c", 0.5, 0, 0.6798], ["O", "2c", 0.5, 0, 0.1371], ["Te", "1a", 0, 0, 0.488], ["S", "1b", 0.5, 0.5, 0.8194]], "relaxed_in": "r²SCAN", "starting_structure": "a calculated one from the Open Quantum Materials Database"}, "values": {"largest_r_pm_per_V": 2.96, "largest_n3r_pm_per_V": 56.2, "largest_n3r_over_the_permittivity_along_the_field_pm_per_V": 2.49, "of_the_largest_r": {"light_polarised": "at θ = 43° from z, at any φ", "field": "at θ = 79° from z and at the light's φ", "electrons_part_pm_per_V": -0.14, "ions_part_pm_per_V": 3.1, "clamped_permittivity_along_the_field": 22.7, "vibrations_that_give_most": [{"frequency_cm-1": 38, "part_pm_per_V": 2.71, "kinetic_energy": "77% on Cu and 12% on S"}, {"frequency_cm-1": 191, "part_pm_per_V": 0.57, "kinetic_energy": "76% on S and 18% on Cu"}]}, "r_pm_per_V": {"r51": 2.92, "r33": 1.6, "r13": -0.64}, "electrons_parts_pm_per_V": {"r51": -0.17, "r33": 0.39, "r13": -0.14}, "ions_parts_pm_per_V": {"r51": 3.08, "r33": 1.21, "r13": -0.5}, "refractive_indices_for_light_polarised": {"across c": 2.779, "along c": 2.569}}, "ground_state": {"method": "r²SCAN", "program": "dft", "energy_above_hull_meV_per_atom": 25, "magnetic_order": "none"}, "notes_on_the_results": {"notes": ["The electrons' response keeps r²SCAN's own gap, which is about 1.6 eV on its k-mesh, though a mesh can miss the band edges. The cell is clamped, as above its acoustic resonances, so the part that a piezoelectric strain adds is left out.", "An assumed error of 0.06 eV/Å² in the force constants could change the largest r by about 0.55 pm/V.", "The product n³r is largest for about the same light and field as r.", "The ratio of n³r to the clamped permittivity along the field is largest for about the same light and field as r."]}, "run_times": {"this_property": ["r²SCAN DFPT Raman tensors and χ⁽²⁾ with their ground state (8 atoms, 108 k-points, 605-point k-mesh for the density and further k-points of its own for the field's response): 4.5 min on 16 vCPUs (Intel Xeon).", "r²SCAN DFPT Γ-point phonons, permittivity and Born charges with their ground state (8 atoms, 100 k-points, 324-point k-mesh for the density and further k-points of its own for the field's response): 37 s on 16 vCPUs (AMD EPYC).", "Together these used 81 vCPU-minutes."]}}